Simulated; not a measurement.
{"formula": "Ag3VTe4", "space_group": "Pmn2_1", "property": "orbital make-up of the electronic states", "method": {"name": "r²SCAN+rVV10, with Löwdin's projections of the states", "program": "our DFT code", "known_error": "In our tests on 61 crystals, our DFT code and VASP agreed within 0.05 eV on a centre and 1 point on a share nine times in ten, but another choice of orbitals often changes a share by 10 to 60% of itself, and typically moves a centre by 0.1 eV, or by 0.3 for an early metal's d and 0.7 for a metal's p."}, "notes": ["Our DFT code projects the states on free atoms' orbitals, made orthogonal by Löwdin's method, and our own script averages over energy, so counts and shares are approximate.", "A shell's centre is the mean energy of the middle 80% of its filled states, over all its element's atoms, and its marks are the means around their 10% and 90% points. Its count includes its share of the bonds, so a formally empty shell has one too.", "Energies are from the valence-band top, and states are counted down to −12 eV, or −17 for V 3d, Te 5s and Te 5p. A shell may have gaps between its marks, so its centre is a mean and needn't be a level. Weight in a distant band can pull a mark far out, and the centre too.", "The shares of the highest filled and the lowest empty state are means over any states that are degenerate with them. Those within 0.3 eV can differ, since a flatter band nearby can outweigh that state.", "The rest of the states lies in shells that aren't named, such as most elements' outer s, or in no orbital, as between the atoms. Most metals' empty p shells aren't projected on, so their neighbours' counts and shares take in part of that weight.", "These states are calculated without spin–orbit coupling, which would split Te 5p.", "The remaining notes are on the crystal's structure and ground state.", "r²SCAN+rVV10 puts Cu's and Ag's filled d levels too high, so such a compound's gap is typically 0.6 to 1.1 eV too narrow, and can close."], "structure": {"cell": {"a": 8.618, "b": 7.554, "c": 7.394}, "sites": [["Ag", "2a", 0, 0.153, 0], ["Ag", "4b", 0.2493, 0.3245, 0.494], ["V", "2a", 0, 0.8243, 0.5118], ["Te", "2a", 0, 0.1346, 0.6284], ["Te", "2a", 0, 0.8262, 0.175], ["Te", "4b", 0.2395, 0.6685, 0.6235]], "relaxed_in": "r²SCAN+rVV10", "starting_structure": "a calculated one from the Alexandria database"}, "values": {"filled_shells": {"Ag 4d": {"electrons_per_atom": 9.9, "centre_eV": -4.32, "lower_mark_eV": -4.9, "upper_mark_eV": -2.7}, "V 3d": {"electrons_per_atom": 3.8, "centre_eV": -2.09, "lower_mark_eV": -4.4, "upper_mark_eV": -1.0}, "Te 5s": {"electrons_per_atom": 1.8, "centre_eV": -11.35, "lower_mark_eV": -11.8, "upper_mark_eV": -9.2}, "Te 5p": {"electrons_per_atom": 4.6, "centre_eV": -2.81, "lower_mark_eV": -4.9, "upper_mark_eV": -0.9}}, "shares_within_0.3_eV_of_the_valence_band_top_percent": {"Te 5p": 73, "Ag 4d": 15, "V 3d": 8, "the rest": 4}, "shares_within_0.3_eV_of_the_conduction_band_bottom_percent": {"V 3d": 69, "Te 5p": 19, "Ag 4d": 2, "Te 5s": 1, "the rest": 9}, "shares_of_the_highest_filled_state_percent": {"Te 5p": 77, "Ag 4d": 16, "V 3d": 5, "the rest": 3}, "shares_of_the_lowest_empty_state_percent": {"V 3d": 76, "Te 5p": 11, "Ag 4d": 2, "Te 5s": 1, "the rest": 10}}, "ground_state": {"method": "r²SCAN+rVV10", "program": "our DFT code", "energy_above_hull_meV_per_atom": 161, "magnetic_order": "none"}, "notes_on_the_results": {"notes": ["The remaining notes are on the crystal's structure and ground state.", "Another structure of this formula, one built by analogy with a form of Cu₃VTe₄, in space group P-43m, lies 56 meV per atom below the crystal."]}, "run_times": {"this_property": ["Our DFT code, r²SCAN+rVV10 single point with density of states (16 atoms, 4×4×4 k-mesh, 448-point k-mesh for the density of states): 75 s on 16 vCPUs (AMD EPYC)."]}}